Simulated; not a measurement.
{"formula": "In2S3", "space_group": "Cmc2_1", "property": "Seebeck coefficient against doping and temperature", "of": {"carriers": "electrons"}, "method": {"name": "Boltzmann equation at a constant relaxation time, on HSE06's bands with spin–orbit coupling, as our own script fitted them to its levels and r²SCAN's", "program": "The DFT code and BoltzTraP2 26.3.1", "known_error": "In our only tests with gaps over 1 eV in r²SCAN, on three oxides and TiCoSb, whose gaps reach 2.2 eV, it fell short of all 14 measured coefficients, typically by a third. Our checks add no k-points between the lines that a note describes, so a value can occasionally be off by several times what they show, above all where many bands cross near an edge, as in a supercell."}, "notes": ["Each mass is that of one parabolic band with as many electrons and the same conductivity or Seebeck coefficient.", "The values without an axis are for grains of all orientations side by side.", "While one sign of carrier conducts, the coefficient depends on how the relaxation time changes with energy, and not on its length. The second set of values has scattering in proportion to the density of states, which in doped crystals missed measurements by more, nearly always falling short, and sometimes had the wrong sign.", "The highest power factor is sought among the dopings of 10¹⁷ to 10²¹ per cm³ that give the coefficient the carriers' own sign, and leave the Fermi level within 0.5 eV of the gap.", "Doping only moves the Fermi level in the static crystal's bands, which is crude at 10²¹ per cm³. Phonon drag and polarons are left out, and whether the crystal can be so doped or so heated isn't calculated.", "The remaining notes are on the crystal's structure and ground state.", "The gap in r²SCAN+rVV10 is typically 20 to 30% too narrow, by our tests."], "caution": "Some of these results are doubtful; see the notes after them.", "structure": {"cell": {"a": 3.947, "b": 18.92, "c": 6.377}, "sites": [["In", "4a", 0, 0.1125, 0], ["In", "4a", 0, 0.3326, 0.0503], ["S", "4a", 0, 0.1019, 0.3769], ["S", "4a", 0, 0.2262, 0.7887], ["S", "4a", 0, 0.4382, 0.3229]], "relaxed_in": "r²SCAN+rVV10", "starting_structure": "a calculated one from the Alexandria database"}, "values": {"net_doping_per_cm3": [1e+18, 1e+19, 1e+20, 1e+21], "seebeck_coefficient_microvolt_per_K": {"300 K": [-279, -111, -28, null], "600 K": [-370, -183, -56, null], "900 K": [-424, -233, -82, null]}, "seebeck_coefficient_with_scattering_by_density_of_states_microvolt_per_K": {"300 K": [-232, -74, -6, null], "600 K": [-316, -134, -15, null], "900 K": [-366, -176, -26, null]}, "seebeck_coefficient_by_axis_microvolt_per_K": {"a": {"300 K": [-280, -112, -29, null], "600 K": [-371, -184, -59, null], "900 K": [-426, -235, -89, null]}, "b": {"300 K": [-279, -110, -29, null], "600 K": [-369, -183, -55, null], "900 K": [-423, -231, -76, null]}, "c": {"300 K": [-279, -111, -27, null], "600 K": [-369, -183, -53, null], "900 K": [-423, -231, -79, null]}}, "conductivity_over_relaxation_time_1e18_per_ohm_m_s": {"300 K": [0.14, 1.4, 10, null], "600 K": [0.13, 1.3, 9.9, null], "900 K": [0.12, 1.2, 9.3, null]}, "conductivity_over_relaxation_time_by_axis_1e18_per_ohm_m_s": {"a": {"300 K": [0.15, 1.5, 11, null], "600 K": [0.14, 1.4, 11, null], "900 K": [0.13, 1.3, 10, null]}, "b": {"300 K": [0.14, 1.3, 9.6, null], "600 K": [0.13, 1.2, 9.2, null], "900 K": [0.12, 1.1, 8.5, null]}, "c": {"300 K": [0.15, 1.4, 10, null], "600 K": [0.14, 1.3, 9.8, null], "900 K": [0.12, 1.2, 9.1, null]}}, "fermi_level_above_the_conduction_band_bottom_eV": {"300 K": [-0.01, 0.08, 0.35, null], "600 K": [-0.09, 0.05, 0.34, null], "900 K": [-0.19, 0.01, 0.32, null]}, "conductivity_mass_in_electron_masses": {"300 K": [0.2, 0.2, 0.27, null], "600 K": [0.21, 0.22, 0.28, null], "900 K": [0.23, 0.23, 0.3, null]}, "seebeck_mass_in_electron_masses": {"300 K": [0.19, 0.19, 0.2, null], "600 K": [0.19, 0.19, 0.2, null], "900 K": [0.19, 0.2, 0.2, null]}, "highest_power_factor_over_relaxation_time_1e10_W_per_m_K2_s": {"300 K": 1.7, "600 K": 4.6, "900 K": 7.8}, "doping_at_that_power_factor_per_cm3": {"300 K": 7e+18, "600 K": 2e+19, "900 K": 3e+19}, "seebeck_coefficient_at_that_power_factor_microvolt_per_K": {"300 K": -135, "600 K": -140, "900 K": -148}, "gap_of_these_bands_eV": 2.21}, "ground_state": {"method": "r²SCAN+rVV10", "program": "dft", "energy_above_hull_meV_per_atom": 20, "magnetic_order": "none"}, "notes_on_the_results": {"notes": ["The bands are r²SCAN's, corrected by a fit to HSE06's own levels at 42 k-points. Near the edges the fit misses a point that is left out of it by about 6 meV, on average.", "The bands have a gap of 2.21 eV, against a gap of 1.75 eV in r²SCAN with spin–orbit coupling.", "Within 0.3 eV of their bottom, the conduction bands have minima at Γ (one valley).", "The sums count the calculated bands' states within 1.2 eV of the band edges, with BoltzTraP2's limit on the Fermi function's argument (fd._FD_XMAX) set to 60. For the second set, our script finds the mean squared velocity at each energy in bins of 0.005 meV, on up to eight randomly shifted k-meshes.", "BoltzTraP2 interpolated the bands from 1,160 k-points that symmetry leaves distinct, and misses further points near the edges by about 1 meV. The crystal's lattice planes lie up to 9.5 Å apart, so each k-point near a band edge was put on a line of 16 across the zone, at right angles to those planes. As a check, the sums were repeated with lines of half as many, and with a Fourier series that is smoother from one line to the next, each time with other random shifts. That changes the given tables of Seebeck coefficients and conductivities by 1% or less, with a coefficient's size taken as at least 86 μV/K and at most 500.", "A null Seebeck coefficient at one doping is where the Fermi level would lie over 0.5 eV beyond the gap, which wasn't calculated.", "The remaining notes are on the crystal's structure and ground state.", "The crystal lies 20 meV per atom above another structure of this formula, a measured one (COD 4000813) in space group I4_1/amd."]}, "run_times": {"this_property": ["r²SCAN single point, 2 runs (10 atoms): 7 s (36 k-points) and 15 s (200 k-points) on 4 vCPUs (AMD EPYC).", "r²SCAN single point with band energies, 2 runs (10 atoms, 36 k-points): 11 s (bands at 25 k-points) and 14 s (bands at 63 k-points) on 4 vCPUs (AMD EPYC).", "r²SCAN+SOC single point with band energies, 7 runs (10 atoms, 36 k-points): from 7 s (bands at 12 k-points) to 42 s (bands at 154 k-points) on 16 vCPUs (AMD EPYC), summing to 2.6 min.", "r²SCAN+SOC single point with band energies (10 atoms, 36 k-points, bands at 4 k-points): 20 s on 4 vCPUs (AMD EPYC).", "Gaussian-process model of a hybrid's correction to the bands, 3 runs: 2 to 6 s each on 4 vCPUs (Intel Xeon), summing to 11 s.", "HSE06+SOC single point with band energies, 2 runs (10 atoms, 36 k-points, light settings): 2.6 min (bands at 12 k-points) and 3.4 min (bands at 18 k-points) on 16 vCPUs (AMD EPYC).", "r²SCAN+SOC single point with band energies, 5 runs (10 atoms, 36 k-points): from 49 s to 67 s (both of those: bands at 155 k-points) on 16 vCPUs (Intel Xeon), summing to 4.4 min.", "BoltzTraP2, band interpolation and Boltzmann transport, 3 runs (10 atoms, 22 bands): from 52 s (1,160 irreducible k-points) to 82 s (979 irreducible k-points) on 4 vCPUs (AMD EPYC), summing to 3.5 min.", "BoltzTraP2, band interpolation and search for valleys (10 atoms, 22 bands, 389 irreducible k-points): 23 s on 4 vCPUs (AMD EPYC).", "Together these used 3.8 vCPU-hours."]}}